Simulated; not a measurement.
{"series": "Wet etching by water, with 4 further water molecules: Ge(SiH₃)–SiH₃, with H or OH on the centre", "what_changes": "the number of OH groups on the centre", "about": "These values are gathered from the members' own records, and the series may have further members that aren't given here. A pair of members is compared in the methods that have both. The methods disagree on it if two put it in opposite orders, each by more than any stated margin, and it's otherwise too close to tell if one is within that margin. Signs are counted likewise. A percentage is null where the mean size is within the margin. Agreement between methods doesn't show that they're right.", "quantities": [{"quantity": "the free-energy barrier at 25 °C, in kJ/mol, as the largest rise from the separate reactants, their complex or an intermediate", "methods_and_checks": ["Each cluster is a free molecule, whose name gives the bond that breaks after a dash, or as atoms 1 and 2 of its SMILES, and one step's rate isn't a film's etch rate. The functionals' values are def2-TZVPD single points by PySCF 2.15.1, in SMD water unless another continuum is named, on B3LYP-D4's structures, which a learned potential proposed, and with B3LYP-D4's vibrations. Any CCSD(T) is Psi4 1.11's DLPNO, with MP2's correction to the basis limit and ωB97M-V's solvation. The separate reactants are the cluster alone, and the etchant with its waters, each at 1 mol/L but for water, which is pure. Every method's barrier is along the path whose top is the lowest found by ωB97M-V, though it may start from a minimum beside that path, and every method's highest free energy is on that same path, which needn't be the lowest by the other methods. These calculations missed their check against measurements. ωB97M-V's barriers are 13 kJ/mol (17%) off on average for molecules in water, and order 49 of 53 clearly different pairs rightly, but its differences are about as far off as the measured ones are large. Against films' etch rates it's 27 kJ/mol (30%) off for Si, Ge and their compounds, and 44 (54%) too low for metals' oxides. It orders only 24 of 35 clear pairs of films rightly, and wrongly makes nitride faster than silica in dilute HF, and Ge slower than Si in H₂O₂."], "members": [{"member": "GeH₂(SiH₃)–SiH₃", "note": "Direct. Its record lists a doubt.", "ωB97M-V": 196.8, "PBE0-D3(BJ)": 198.0, "r²SCAN-D4": 199.5, "LC-ωPBE-D3(BJ)": 209.0, "ωB97M-V in C-PCM": 216.4}, {"member": "Ge(SiH₃)(OH)₂–SiH₃", "note": "Associative.", "ωB97M-V": 157.3, "PBE0-D3(BJ)": 144.8, "r²SCAN-D4": 140.2, "LC-ωPBE-D3(BJ)": 163.7, "ωB97M-V in C-PCM": 162.9}], "agreement": {"margin": 4.0, "all methods": {"on_each_member's_sign": {"agree": 2, "disagree": 0}, "on_each_pair's_order": {"agree": 1, "disagree": 0}}, "PBE0-D3(BJ) against ωB97M-V": {"on_each_member's_sign": {"agree": 2, "disagree": 0}, "on_each_pair's_order": {"agree": 1, "disagree": 0}, "mean_difference": -5.65, "mean_absolute_difference_as_percent_of_the_mean_size": 3.9, "mean_absolute_difference_in_changes_between_members_as_percent_of_their_mean_size": 34.7}, "r²SCAN-D4 against ωB97M-V": {"on_each_member's_sign": {"agree": 2, "disagree": 0}, "on_each_pair's_order": {"agree": 1, "disagree": 0}, "mean_difference": -7.2, "mean_absolute_difference_as_percent_of_the_mean_size": 5.6, "mean_absolute_difference_in_changes_between_members_as_percent_of_their_mean_size": 50.1}, "LC-ωPBE-D3(BJ) against ωB97M-V": {"on_each_member's_sign": {"agree": 2, "disagree": 0}, "on_each_pair's_order": {"agree": 1, "disagree": 0}, "mean_difference": 9.3, "mean_absolute_difference_as_percent_of_the_mean_size": 5.3, "mean_absolute_difference_in_changes_between_members_as_percent_of_their_mean_size": 14.7}, "ωB97M-V in C-PCM against ωB97M-V": {"on_each_member's_sign": {"agree": 2, "disagree": 0}, "on_each_pair's_order": {"agree": 1, "disagree": 0}, "mean_difference": 12.6, "mean_absolute_difference_as_percent_of_the_mean_size": 7.1, "mean_absolute_difference_in_changes_between_members_as_percent_of_their_mean_size": 35.4}}}, {"quantity": "the path's highest free energy above the separate reactants at 25 °C, in kJ/mol", "methods_and_checks": ["Each cluster is a free molecule, whose name gives the bond that breaks after a dash, or as atoms 1 and 2 of its SMILES, and one step's rate isn't a film's etch rate. The functionals' values are def2-TZVPD single points by PySCF 2.15.1, in SMD water unless another continuum is named, on B3LYP-D4's structures, which a learned potential proposed, and with B3LYP-D4's vibrations. Any CCSD(T) is Psi4 1.11's DLPNO, with MP2's correction to the basis limit and ωB97M-V's solvation. The separate reactants are the cluster alone, and the etchant with its waters, each at 1 mol/L but for water, which is pure. Every method's barrier is along the path whose top is the lowest found by ωB97M-V, though it may start from a minimum beside that path, and every method's highest free energy is on that same path, which needn't be the lowest by the other methods. These calculations missed their check against measurements. ωB97M-V's barriers are 13 kJ/mol (17%) off on average for molecules in water, and order 49 of 53 clearly different pairs rightly, but its differences are about as far off as the measured ones are large. Against films' etch rates it's 27 kJ/mol (30%) off for Si, Ge and their compounds, and 44 (54%) too low for metals' oxides. It orders only 24 of 35 clear pairs of films rightly, and wrongly makes nitride faster than silica in dilute HF, and Ge slower than Si in H₂O₂."], "members": [{"member": "GeH₂(SiH₃)–SiH₃", "ωB97M-V": 196.8, "PBE0-D3(BJ)": 198.0, "r²SCAN-D4": 199.5, "LC-ωPBE-D3(BJ)": 209.0, "ωB97M-V in C-PCM": 216.4}, {"member": "Ge(SiH₃)(OH)₂–SiH₃", "ωB97M-V": 157.3, "PBE0-D3(BJ)": 144.8, "r²SCAN-D4": 140.2, "LC-ωPBE-D3(BJ)": 163.7, "ωB97M-V in C-PCM": 162.9}], "agreement": {"margin": 4.0, "all methods": {"on_each_member's_sign": {"agree": 2, "disagree": 0}, "on_each_pair's_order": {"agree": 1, "disagree": 0}}, "PBE0-D3(BJ) against ωB97M-V": {"on_each_member's_sign": {"agree": 2, "disagree": 0}, "on_each_pair's_order": {"agree": 1, "disagree": 0}, "mean_difference": -5.65, "mean_absolute_difference_as_percent_of_the_mean_size": 3.9, "mean_absolute_difference_in_changes_between_members_as_percent_of_their_mean_size": 34.7}, "r²SCAN-D4 against ωB97M-V": {"on_each_member's_sign": {"agree": 2, "disagree": 0}, "on_each_pair's_order": {"agree": 1, "disagree": 0}, "mean_difference": -7.2, "mean_absolute_difference_as_percent_of_the_mean_size": 5.6, "mean_absolute_difference_in_changes_between_members_as_percent_of_their_mean_size": 50.1}, "LC-ωPBE-D3(BJ) against ωB97M-V": {"on_each_member's_sign": {"agree": 2, "disagree": 0}, "on_each_pair's_order": {"agree": 1, "disagree": 0}, "mean_difference": 9.3, "mean_absolute_difference_as_percent_of_the_mean_size": 5.3, "mean_absolute_difference_in_changes_between_members_as_percent_of_their_mean_size": 14.7}, "ωB97M-V in C-PCM against ωB97M-V": {"on_each_member's_sign": {"agree": 2, "disagree": 0}, "on_each_pair's_order": {"agree": 1, "disagree": 0}, "mean_difference": 12.6, "mean_absolute_difference_as_percent_of_the_mean_size": 7.1, "mean_absolute_difference_in_changes_between_members_as_percent_of_their_mean_size": 35.4}}}, {"quantity": "the free energy of the whole reaction with the neutral reagent, between separate molecules with no explicit water at 25 °C, in kJ/mol", "methods_and_checks": ["Each cluster is a free molecule, whose name gives the bond that breaks after a dash, or as atoms 1 and 2 of its SMILES, and one step's rate isn't a film's etch rate. The functionals' values are def2-TZVPD single points by PySCF 2.15.1, in SMD water unless another continuum is named, on B3LYP-D4's structures, which a learned potential proposed, and with B3LYP-D4's vibrations. Any CCSD(T) is Psi4 1.11's DLPNO, with MP2's correction to the basis limit and ωB97M-V's solvation. The separate reactants are the cluster alone, and the etchant with its waters, each at 1 mol/L but for water, which is pure.", "Against eight measured equilibria, ωB97M-V's net reactions are 28 kJ/mol (109%) too favourable for the four in which HF replaces a borate's OH, and 6 (47%) off on average for the rest."], "members": [{"member": "GeH₂(SiH₃)–SiH₃", "ωB97M-V": -3.8, "PBE0-D3(BJ)": 12.1, "r²SCAN-D4": 2.0, "LC-ωPBE-D3(BJ)": 5.4, "CCSD(T)": 4.0, "ωB97M-V in C-PCM": -3.7}, {"member": "Ge(SiH₃)(OH)₂–SiH₃", "ωB97M-V": -41.9, "PBE0-D3(BJ)": -27.2, "r²SCAN-D4": -40.2, "LC-ωPBE-D3(BJ)": -33.3, "CCSD(T)": -37.3, "ωB97M-V in C-PCM": -43.0}], "agreement": {"margin": 4.0, "all methods": {"on_each_member's_sign": {"agree": 1, "disagree": 0, "too_close_to_tell": 1}, "on_each_pair's_order": {"agree": 1, "disagree": 0}}, "PBE0-D3(BJ) against ωB97M-V": {"on_each_member's_sign": {"agree": 1, "disagree": 0, "too_close_to_tell": 1}, "on_each_pair's_order": {"agree": 1, "disagree": 0}, "mean_difference": 15.3, "mean_absolute_difference_as_percent_of_the_mean_size": 67.0, "mean_absolute_difference_in_changes_between_members_as_percent_of_their_mean_size": 3.1}, "r²SCAN-D4 against ωB97M-V": {"on_each_member's_sign": {"agree": 1, "disagree": 0, "too_close_to_tell": 1}, "on_each_pair's_order": {"agree": 1, "disagree": 0}, "mean_difference": 3.75, "mean_absolute_difference_as_percent_of_the_mean_size": 16.4, "mean_absolute_difference_in_changes_between_members_as_percent_of_their_mean_size": 10.8}, "LC-ωPBE-D3(BJ) against ωB97M-V": {"on_each_member's_sign": {"agree": 1, "disagree": 0, "too_close_to_tell": 1}, "on_each_pair's_order": {"agree": 1, "disagree": 0}, "mean_difference": 8.9, "mean_absolute_difference_as_percent_of_the_mean_size": 38.9, "mean_absolute_difference_in_changes_between_members_as_percent_of_their_mean_size": 1.6}, "CCSD(T) against ωB97M-V": {"on_each_member's_sign": {"agree": 1, "disagree": 0, "too_close_to_tell": 1}, "on_each_pair's_order": {"agree": 1, "disagree": 0}, "mean_difference": 6.2, "mean_absolute_difference_as_percent_of_the_mean_size": 27.1, "mean_absolute_difference_in_changes_between_members_as_percent_of_their_mean_size": 8.4}, "ωB97M-V in C-PCM against ωB97M-V": {"on_each_member's_sign": {"agree": 1, "disagree": 0, "too_close_to_tell": 1}, "on_each_pair's_order": {"agree": 1, "disagree": 0}, "mean_difference": -0.5, "mean_absolute_difference_as_percent_of_the_mean_size": 2.6, "mean_absolute_difference_in_changes_between_members_as_percent_of_their_mean_size": 3.1}}}]}